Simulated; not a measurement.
{"formula": "Te2O3F2", "space_group": "P-1", "property": "point defect", "of": {"defect": "interstitial H"}, "method": {"name": "DD-RSH-CAM supercell at one k-point, with the atoms held where r²SCAN+rVV10 left them after a search in PBEsol, and corrected for its size", "program": "VASP 6.6.1, with our DFT code for the band gap and the permittivities, and pydefect 0.10.1 for the correction", "known_error": "This sort of defect wasn't checked systematically, but donors' levels deeper than 0.1 eV were 0.4 eV from measured ones on average, and anion vacancies' 0.2 eV."}, "notes": ["Charges from +1 to −1 were calculated, in a supercell of 70 atoms whose images lie 9.9 Å apart. There, at one mean-value k-point, away from Γ, VASP relaxed 14 defect structures with PBEsol, and then, with r²SCAN+rVV10, the best at each charge that the defect held. A relaxation stops, often at its first step in the second functional, once it is predicted to gain under 4 meV more in the first or 8 meV in the second, and that gain is counted. One that runs out of steps may have up to 50 meV left. The size correction (after Kumagai and Oba) uses a static permittivity of 8 to 21 by axis.", "VASP then ran DD-RSH-CAM on four of the defect's structures and on the perfect cell, with the atoms held. Those are the states that were stable in r²SCAN or might become so, and the hybrid hasn't tested any other charge. The valence-band top is the perfect cell's highest level, moved by r²SCAN's step from its k-point to the true top, and the gap of 5.8 eV is DD-RSH-CAM's by our DFT code. These values leave out spin–orbit coupling, which narrows the ground state's gap by 0.06 eV. DD-RSH-CAM's share of exact exchange falls from 100% at short range to 25% at long range, which is the inverse of the crystal's electronic permittivity, and is half way between at 0.4 Å.", "Only its likeliest places were calculated, so a lower one may have been missed. Only the nearest neighbours are listed, so longer bonds may be left out.", "In our tests on nine oxides of Zn, Cd or main-group metals, DD-RSH-CAM's gap was always wider than the measured one, by 0.7 eV on average. So this gap may be too wide, and levels may lie nearer one edge or both than is given.", "The remaining notes are on the crystal's structure and ground state.", "The gap in r²SCAN+rVV10 is typically 20 to 30% too narrow, by our tests."], "caution": "Some of these results are doubtful; see the notes after them.", "values": {"host_band_gap_eV": 5.84, "stable_charges": [1, -1], "transition_levels": [{"charges": "+1/-1", "above_valence_band_eV": 4.58, "below_conduction_band_eV": 1.26}]}, "structure": {"cell": {"a": 5.073, "b": 6.225, "c": 6.821, "alpha": 98.32, "beta": 110.6, "gamma": 92.58}, "sites": [["Te", "2i", 0.1189, 0.4026, 0.2151], ["Te", "2i", 0.364, 0.0279, 0.7552], ["O", "2i", 0.0104, 0.8726, 0.7044], ["O", "2i", 0.14, 0.6838, 0.0665], ["O", "2i", 0.3874, 0.1504, 0.0699], ["F", "2i", 0.1762, 0.4606, 0.708], ["F", "2i", 0.3897, 0.8019, 0.5224]], "relaxed_in": "r²SCAN+rVV10", "starting_structure": "a calculated one from the Materials Project"}, "ground_state": {"method": "r²SCAN+rVV10", "program": "our DFT code", "energy_above_hull_meV_per_atom": 0, "magnetic_order": "none"}, "notes_on_the_results": {"notes": ["As the Fermi level rises through the gap, the defect's charge goes from +1 to −1. (+1/−1) lies 4.58 eV above the valence-band top and 1.26 eV below the conduction-band bottom. It takes more than one electron at once (negative U), and there the charge 0 lies 0.26 eV higher.", "Counting from the valence-band top, the study from r²SCAN+rVV10's energies, in HSE06's gap of 4.7 eV, has (+1/0) at 3.35 eV; (0/−1) unsettled at 3.77 eV. That puts (+1/0) 1.31 eV below HSE06's conduction-band bottom. That study's energy at a charge of 0 isn't plain r²SCAN's, whose self-interaction tends to spread a carrier. The trapped electron's energy is taken from its orbital, as calculated in the same structure without that carrier.", "At a charge of +1, it has 1 O at 0.99 Å. At a charge of −1, it has 1 Te at 1.65 Å and 1 O at 1.95 Å, and one F atom has moved 1.1 Å away from it.", "At a charge of −1, DD-RSH-CAM leaves a force of 1.0 eV/Å, net of any in the perfect cell, on an atom, so that state might gain up to some tenths of an eV by relaxing. With self-interaction taken out, the study in r²SCAN traps an electron 1.31 eV from the conduction-band bottom, at a charge of 0. Methods can differ by half an eV or more on such a carrier, even on one structure."]}, "run_times": {"this_property": ["Our DFT code, r²SCAN DFPT permittivity and Born charges with their ground state (14 atoms, 48 k-points, further k-points of its own for the field's response): 13 s on 16 vCPUs (AMD EPYC).", "Our DFT code, RPA@r²SCAN dielectric matrix at one q-point with its ground state (14 atoms, 4 k-points, 828 empty bands, 150 eV screening cutoff): 24 s on 16 vCPUs (AMD EPYC).", "Our DFT code, DD-RSH-CAM single point (14 atoms, 36 k-points): 62 s on 16 vCPUs (AMD EPYC).", "Our DFT code, DD-RSH-CAM's screened stand-in single point with band energies (14 atoms, 36 k-points, bands at 6 k-points): 98 s on 16 vCPUs (AMD EPYC).", "Our DFT code, r²SCAN single point (14 atoms, 48 k-points): 10 s on 4 vCPUs (AMD EPYC).", "Our DFT code, r²SCAN single point (14 atoms, 210 k-points): 9 s on 16 vCPUs (AMD EPYC).", "Our DFT code, r²SCAN single point with band energies, 2 runs (14 atoms): 8 s (112 k-points, bands at 4 k-points) and 11 s (48 k-points, bands at 179 k-points) on 16 vCPUs (AMD EPYC).", "Our DFT code, r²SCAN single point with band energies, 2 runs (14 atoms, 48 k-points): 11 s (bands at 15 k-points) and 12 s (bands at 38 k-points) on 4 vCPUs (AMD EPYC).", "Our DFT code, HSE06 single point with band energies (14 atoms, 36 k-points, bands at 6 k-points): 83 s on 16 vCPUs (AMD EPYC).", "Our DFT code, r²SCAN DFPT Γ-point phonons, permittivity and Born charges with their ground state (14 atoms, 48 k-points, further k-points of its own for the field's response): 34 s on 16 vCPUs (AMD EPYC).", "pydefect, finite-size charge corrections, 23 runs: 2 to 4 s each on 4 vCPUs, summing to 58 s.", "Its runs, timed or not, include those on the perfect crystal, and the semilocal search for the defect's structures."]}}